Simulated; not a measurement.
{"formula": "Ac2CdMnO6", "space_group": "C2/m", "property": "band gap", "method": {"name": "HSE06, without phonons or spin–orbit coupling, but for the values that name the coupling", "program": "dft", "known_error": "In our tests on 44 magnetic insulators of 3d metals, HSE06 missed the measured gap, mostly an edge of absorption, by 0.7 eV on average, and was usually too wide."}, "notes": ["Whether the gap is direct is judged in the zone of the magnetic cell, which is twice as large as the crystal's primitive cell and folds its bands.", "Excitations within a partly filled d shell can absorb light far below this gap.", "That is with the moments along c, and is only an estimate, since a magnet's band edges may be other states in the two methods.", "The remaining notes are on the crystal's structure and ground state.", "r²SCAN+U can choose the wrong magnetic order, or give one to a crystal that really has none."], "structure": {"cell": {"a": 9.891, "b": 5.69, "c": 5.835, "beta": 124.79}, "sites": [["Cd", "2a", 0, 0, 0], ["Mn", "2d", 0, 0.5, 0.5], ["Ac", "4i", 0.2475, 0, 0.7395], ["O", "4i", 0.2721, 0, 0.1909], ["O", "8j", 0.0469, 0.265, 0.3207]], "relaxed_in": "r²SCAN+U (U = 1.7 eV on Mn)", "starting_structure": "a calculated one from the Alexandria database"}, "values": {"band_gap_eV": 3.28, "gap_type": "indirect", "least_direct_gap_eV": 3.45, "band_gap_with_spin_orbit_eV": 3.26, "sizes_of_the_largest_moments_within_atomic_spheres_μB": {"Mn": 2.66}}, "ground_state": {"method": "r²SCAN+U", "program": "dft", "energy_above_hull_meV_per_atom": 0, "band_gap_eV": 2.29, "band_gap_with_spin_orbit_eV": 2.28, "magnetic_order": "antiferromagnetic"}, "notes_on_the_results": {"notes": ["The gap with spin–orbit coupling is HSE06's, less the 0.02 eV that the coupling takes from the gap in r²SCAN+U on this structure."]}, "run_times": {"this_property": ["HSE06 single point with band energies (20 atoms, 24 k-points, bands at 7 k-points, spin-polarised): 49 s on 32 vCPUs (Intel Xeon)."]}}